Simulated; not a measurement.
{"formula": "MgSiP2", "space_group": "I-42d", "property": "point defect", "of": {"defect": "C on P's site"}, "method": {"name": "r²SCAN supercell at one k-point, searched from several starting structures in PBEsol, corrected for its size, and set against HSE06's band edges", "program": "VASP 6.6.1, with our DFT code for the band edges and the permittivity, and pydefect 0.10.1 for the correction", "known_error": "Twenty-four acceptors' levels were 0.26 eV from measured ones on average, and mostly too deep, and localised holes were up to 0.8 eV too deep; formation energies were 0.5 eV off for Schottky and Frenkel pairs, nearly all in halides, and a like calculation of neutral oxygen vacancies was 0.8 eV off."}, "notes": ["Charges from +3 to −1 were calculated, in a supercell of 48 atoms whose images lie 10.4 Å apart. There, at one mean-value k-point, away from Γ, VASP relaxed 15 defect structures with PBEsol, and then, with r²SCAN, the best at each charge that the defect held. A relaxation stops, often at its first step in the second functional, once it is predicted to gain under 4 meV more in the first or 8 meV in the second, and that gain is counted. One that runs out of steps may have up to 50 meV left. The size correction (after Kumagai and Oba) uses a static permittivity of 10.0 to 10.4 by axis.", "Only the nearest neighbours are listed, so longer bonds may be left out.", "The remaining notes are on the crystal's structure and ground state.", "The gap in r²SCAN is typically 20 to 30% too narrow, by our tests."], "caution": "Some of these results are doubtful; see the notes after them.", "values": {"host_band_gap_eV": 2.0, "stable_charges": [0, -1], "further_charges_may_be_stable": true, "transition_levels": [{"charges": "0/-1", "above_valence_band_eV": 0.35, "below_conduction_band_eV": 1.65}], "formation_energy_with_fermi_level_at_valence_band_top_eV": {"+1": 3.31, "0": 2.88, "-1": 3.22}, "formation_energy_with_fermi_level_in_mid_gap_eV": 2.22, "growth_for_these_energies": {"favours_the_defect": "most", "chemical_potentials_from_elements_at_0_K_eV": {"C": -0.11, "P": -0.19}, "in_equilibrium_with": ["solid Mg₃P₂ from the Materials Project", "solid MgP₄ from the Materials Project", "solid SiC from the Materials Project"]}, "unpaired_electrons": {"0": 1, "-1": 0}}, "structure": {"cell": {"a": 5.722, "c": 10.192}, "sites": [["Mg", "4a", 0, 0, 0], ["Si", "4b", 0, 0, 0.5], ["P", "8d", 0.2927, 0.25, 0.125]], "relaxed_in": "r²SCAN", "starting_structure": "a calculated one from the Open Quantum Materials Database"}, "ground_state": {"method": "r²SCAN", "program": "our DFT code", "energy_above_hull_meV_per_atom": 0, "magnetic_order": "none"}, "notes_on_the_results": {"notes": ["Aligned by the mean electrostatic potential, HSE06's valence-band top lies 0.31 eV below r²SCAN's, and its conduction-band bottom 0.06 eV above r²SCAN's, whose gap is 1.62 eV with the supercell's settings. Unless it is said below, a deep level stays put while those edges move, so its depth changes by that edge's shift.", "At the level (0/−1) the hole is localised on a single C (one with 2 Mg and 2 Si neighbours), though it is at the point of spreading. Its energy is taken from the orbital that it empties, in the distorted cell with that orbital filled, since r²SCAN would spread it out, and moves with the valence-band top from r²SCAN to HSE06. In our tests holes that spread this far over their neighbours came out 0.2 to 0.3 eV too deep in a cell of the usual size. It isn't known whether the defect can turn positive, since no starting structure put a second hole into the first one's distortion.", "At a charge of −1, it has 2 Si at 1.85 Å and 2 Mg at 2.24 Å, where P had 2 Si at 2.25 Å and 2 Mg at 2.54 Å. At a charge of 0 the defect has the localised hole. 41% of its orbital is on one C, with 16% in all on two P nearby. The C's 2 bonds to Si, of 1.85 Å, lengthen by 0.03 Å, and its 2 bonds to Mg, of 2.24 Å, lengthen by between 0.08 and 0.12 Å.", "At a charge of +1 it or the atoms near it can rearrange, but the best such structure that was found misses being stable by 0.44 eV where it comes nearest: it has 2 Si at 1.90 to 1.98 Å, 1 P at 1.99 Å and 2 Mg at 2.29 to 2.57 Å, where P had 2 Si at 2.25 Å and 2 Mg at 2.54 Å, and lies 0.5 Å off the site, and one P atom has moved 1.3 Å towards the defect's site.", "The following capture's numbers are only for information, and aren't settled, since the carrier is loosely trapped, and in GaN such a one's emission came out 0.8 eV too low. At a charge of 0 the defect can capture an electron from the conduction-band bottom, which frees 1.65 eV. The atoms then move, by 1.1 amu^½ Å in mass-weighted distance, and give 0.21 eV to phonons, so the emission peaks at 1.45 eV. Of that relaxation, 0.06 eV is the correction for the cell's size, mostly for the ions' polarisation beyond it. The motion and its forces are only those within the cell. By the forces that set off that motion, the phonons' mean energy is 46 meV, and so the Huang–Rhys factor is 4.5. That makes the band 0.23 eV wide at half its height in the cold, and 0.27 eV at 300 K. The two states' parabolas cross 2.5 eV up, which is the classical barrier to capture without light. Any error in HSE06's gap passes into these energies.", "These further numbers aren't settled. A state at a charge of +2 isn't counted, since this method can't put a further, loosely held hole on the same footing as the trapped first one. If it is counted, then by r²SCAN's own states, at +3, +2, +1, 0 and −1, without the trapped one, (+2/0) lies 0.02 eV above the valence-band top. A carrier in a wide orbital is counted from its band edge there, and moves with it from r²SCAN to HSE06. The energy of so spread a hole depends on the cell. At its one k-point, the perfect crystal's highest filled level lies 0.24 eV below the valence-band top."]}, "run_times": {"this_property": ["Our DFT code, r²SCAN single point (8 atoms, 75 k-points): 5 s on 4 vCPUs (AMD EPYC).", "Our DFT code, HSE06 single point with band energies (8 atoms, 75 k-points, bands at 4 k-points): 31 s on 16 vCPUs (AMD EPYC).", "Our DFT code, r²SCAN single point with band energies (8 atoms, 5×5×5 k-mesh, bands at 4 k-points): 7 s on 4 vCPUs (AMD EPYC).", "Our DFT code, r²SCAN DFPT Γ-point phonons, permittivity and Born charges with their ground state (8 atoms, 5×5×5 k-mesh, 5×5×5 k-mesh for the density and further k-points of its own for the field's response): 1.8 min on 4 vCPUs (Intel Xeon).", "pydefect, finite-size charge corrections, 24 runs: 2 to 3 s each on 4 vCPUs (AMD EPYC), summing to 51 s.", "Its runs, timed or not, include those on the perfect crystal, and any on an element, but not those behind its hull of competing phases."]}}